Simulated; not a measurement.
{"formula": "SrTm2O4", "space_group": "Pnma", "property": "surface energy and band edges", "of": {"face": "(0 0 1)", "termination": "O, with O at 0.54 Å and Sr at 0.78 Å beneath it as cut"}, "method": {"name": "r²SCAN on a slab, with HSE06 for the band edges that are marked so", "program": "our DFT code", "known_error": "In our tests on ten faces, ionisation energies were on average 0.4 eV off in HSE06 and 0.8 in r²SCAN, and up to 1.1 and 1.7 too low (MgO), and seven faces' affinities 0.3 and 0.4 eV off on average, and up to 0.9 and 1.2; the surface energy is untested."}, "notes": ["The band edges are the crystal's own, and leave out the face's states in the gap.", "The cut breaks 18.0 Sr–O (2.71 to 2.82 Å) and 6.0 Tm–O (2.21 Å) bonds per nm², for the two new faces together.", "The band edges leave out the 4f levels of Tm, which may really lie in the gap and set the ionisation energy or the affinity.", "The slab is bare and stoichiometric. A learned potential (PET-OMat) chose its cut and starting positions, from which r²SCAN relaxed it, with its middle held. A reconstruction may have been missed.", "The remaining notes are on the crystal's structure and ground state.", "Tm is calculated as trivalent, with its 4f electrons held in the core, so their moment and levels are left out. Its PAW file is pslibrary's, regenerated with an added f projector that was set by agreement with VASP.", "Tm's empty 4f level may really lie below the conduction band, and narrow the gap.", "The gap in r²SCAN is usually too narrow, unless a real 4f level lies inside it."], "values": {"surface_energy_J_per_m2": 1.15, "ionisation_energy_eV": 5.63, "electron_affinity_eV": 1.25, "ionisation_energy_hse06_eV": 6.31, "electron_affinity_hse06_eV": 0.92, "gap_at_face_eV": 3.47, "filled_surface_states_above_valence_top_eV": 0.29, "empty_surface_states_below_conduction_bottom_eV": 0.61, "tensile_surface_stress_averaged_over_directions_N_per_m": -0.3, "outer_atoms_move_out_from_slab_middle_A": {"O": -0.2}}, "structure": {"cell": {"a": 9.966, "b": 3.344, "c": 11.744}, "sites": [["Sr", "4c", 0.2467, 0.25, 0.1504], ["Tm", "4c", 0.0745, 0.25, 0.388], ["Tm", "4c", 0.0781, 0.25, 0.8907], ["O", "4c", 0.0747, 0.25, 0.5764], ["O", "4c", 0.2898, 0.25, 0.8296], ["O", "4c", 0.3773, 0.25, 0.5201], ["O", "4c", 0.4827, 0.25, 0.2834]], "relaxed_in": "r²SCAN", "starting_structure": "a measured one from the Crystallography Open Database", "slab": {"atoms": 56, "thickness_A": 23.5, "surface_cell": {"a": 3.34, "b": 9.97, "gamma": 90.0}}}, "ground_state": {"method": "r²SCAN", "program": "our DFT code", "energy_above_hull_meV_per_atom": 0, "magnetic_order_without_4f_moments": "none"}, "run_times": {"this_property": ["The learned potential PET-OMat, first guess at the structure, which DFT may not use (28 atoms): 8 s on 4 vCPUs (Intel Xeon).", "The learned potential PET-OMat, screening and relaxations of candidate slabs, 4 runs: from 2.2 min (at most 128 atoms, 1 face) to 11 min (at most 128 atoms, 13 faces) on 16 vCPUs (AMD EPYC), summing to 20 min.", "Our DFT code, r²SCAN relaxation in a fixed cell, 7 runs (cell with vacuum): from 26 s (28 atoms, 10 k-points, 6 steps) to 5.8 min (168 atoms, 6 k-points, 6 steps) on 16 vCPUs, summing to 17 min.", "Our DFT code, r²SCAN single point, 6 runs: from 20 s (28 atoms, 36 k-points) to 43 s (56 atoms, 8 k-points, cell with vacuum) on 4 vCPUs (AMD EPYC), summing to 2.8 min.", "Our DFT code, r²SCAN single point, 11 runs: from 15 s (56 atoms, 18 k-points) to 6.5 min (84 atoms, 68 k-points, cell with vacuum) on 16 vCPUs, summing to 14 min.", "Our DFT code, r²SCAN single point with band energies, 3 runs (cell with vacuum): from 46 s (56 atoms, 18 k-points, bands at 23 k-points) to 5.5 min (168 atoms, 6 k-points, bands at 14 k-points) on 16 vCPUs (AMD EPYC), summing to 8.5 min.", "Our DFT code, r²SCAN single point with band energies, 2 runs (28 atoms, bands at 1 k-point): 14 s (12 k-points) and 15 s (24 k-points) on 4 vCPUs.", "Our DFT code, HSE06 single point, 3 runs: from 76 s (28 atoms, 12 k-points) to 39 min (56 atoms, 8 k-points, cell with vacuum) on 16 vCPUs, summing to 43 min.", "Our DFT code, HSE06 single point (112 atoms, 4 k-points, cell with vacuum): 64 min on 32 vCPUs (AMD EPYC).", "Together these used 62 vCPU-hours.", "These runs were for 5 cuts of its faces together."]}}